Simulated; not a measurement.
{"formula": "Hf3RhZn2", "space_group": "P4/mmm", "property": "orbital make-up of the electronic states", "method": {"name": "r²SCAN, with Löwdin's projections of the states", "program": "our DFT code", "known_error": "In our tests on 61 crystals, our DFT code and VASP agreed within 0.05 eV on a centre and 1 point on a share nine times in ten, but another choice of orbitals often changes a share by 10 to 60% of itself, and typically moves a centre by 0.1 eV, or by 0.3 for an early metal's d and 0.7 for a metal's p."}, "notes": ["Our DFT code projects the states on free atoms' orbitals, made orthogonal by Löwdin's method, and our own script averages over energy, so counts and shares are approximate.", "A shell's centre is the mean energy of the middle 80% of its filled states, over all its element's atoms, and its marks are the means around their 10% and 90% points. Its count includes its share of the bonds, so a formally empty shell has one too.", "In our tests against measurement (in arXiv:1505.05245 and arXiv:2007.11150), r²SCAN put the d states of Zn and Cd 1.6 to 3.2 eV too high.", "Energies are from the Fermi level, and states are counted down to −12 eV, or −17 for Hf 5d and Zn 3d. A shell may have gaps between its marks, so its centre is a mean and needn't be a level. Weight in a distant band can pull a mark far out, and the centre too.", "Densities of states are of both spins, and are converged to about 5%, except beside narrow peaks and in dips. Those at the Fermi level are averaged over about 0.1 eV, so beside a steep edge they take in its tail.", "The rest of the states lies in shells that aren't named, such as most elements' outer s, or in no orbital, as between the atoms. Most metals' empty p shells aren't projected on, so their neighbours' counts and shares take in part of that weight.", "These states are calculated without spin–orbit coupling, which would split Hf 5d."], "structure": {"cell": {"a": 3.309, "c": 9.591}, "sites": [["Hf", "1a", 0, 0, 0], ["Hf", "2g", 0, 0, 0.3373], ["Rh", "1d", 0.5, 0.5, 0.5], ["Zn", "2h", 0.5, 0.5, 0.1681]], "relaxed_in": "r²SCAN", "starting_structure": "a calculated one from the Alexandria database"}, "values": {"filled_shells": {"Hf 5d": {"electrons_per_atom": 3.3, "centre_eV": -2.45, "lower_mark_eV": -5.5, "upper_mark_eV": -0.5}, "Rh 4d": {"electrons_per_atom": 8.3, "centre_eV": -3.39, "lower_mark_eV": -4.6, "upper_mark_eV": -1.6}, "Zn 3d": {"electrons_per_atom": 9.9, "centre_eV": -7.58, "lower_mark_eV": -7.8, "upper_mark_eV": -7.4}}, "states_at_the_fermi_level_per_eV_per_atom": 0.39, "mean_states_per_eV_per_atom_in_ranges_from_the_fermi_level": {"−1.5 to 0 eV": 0.61, "−0.3 to 0 eV": 0.39, "0 to 0.3 eV": 0.51, "0 to 1.5 eV": 0.79}, "shares_at_the_fermi_level_percent": {"Hf 5d": 62, "Rh 4d": 18, "Zn 3d": 1, "the rest": 19}, "states_at_the_fermi_level_per_eV_per_atom_of_its_element": {"Hf 5d": 0.48, "Rh 4d": 0.43, "Zn 3d": 0.009}}, "ground_state": {"method": "r²SCAN", "program": "our DFT code", "energy_above_hull_meV_per_atom": 31, "magnetic_order": "none"}, "notes_on_the_results": {"notes": ["Within 1.5 eV of the Fermi level the density of states, per eV and atom and averaged over about 0.1 eV, is highest (0.93) at +1.30 eV. Within 1.5 eV of the Fermi level it is lowest (0.34) at −0.10 eV."]}, "run_times": {"this_property": ["Our DFT code, r²SCAN single point with density of states (6 atoms, 484 k-points, 2,800-point k-mesh for the density of states): 30 s on 4 vCPUs (AMD EPYC)."]}}